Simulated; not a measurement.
{"formula": "CsLiHgTe2", "space_group": "I-4m2", "property": "spin–orbit splittings at the band edges", "method": {"name": "r²SCAN with spin–orbit coupling", "program": "dft", "known_error": "In our tests on 11 semiconductors with no atom heavier than tellurium, r²SCAN's split-off energies were typically 5% under the measured ones (in Carrier and Wei, arXiv:cond-mat/0403409), while its gaps are usually too narrow, and its spin splittings have had only one test against measurement (Sakano et al., arXiv:1205.3005)."}, "notes": ["The bands, and so the gap, were made self-consistent with spin–orbit coupling, with no atom moved.", "The remaining notes are on the crystal's structure and ground state.", "Without spin–orbit coupling, a narrow gap in r²SCAN+rVV10 of a compound of Sb, Te, Hg or Tl can be too wide as well as too narrow.", "With spin–orbit coupling a gap in r²SCAN+rVV10 is usually too narrow, so it needn't be nearer the real one than the gap without."], "caution": "The crystal's structure or ground state is in some doubt; see the notes after the results.", "structure": {"cell": {"a": 4.621, "c": 15.528}, "sites": [["Cs", "2a", 0, 0, 0], ["Li", "2c", 0, 0.5, 0.25], ["Hg", "2d", 0, 0.5, 0.75], ["Te", "4e", 0, 0, 0.3593]], "relaxed_in": "r²SCAN+rVV10", "starting_structure": "a guess, made by putting other elements into another crystal's structure, and relaxing or resizing it with learned potentials"}, "values": {"r²SCAN_gap_without_the_coupling_eV": 1.15, "r²SCAN_gap_with_the_coupling_eV": 0.93, "valence_top_at": "Γ", "conduction_bottom_at": "Γ", "valence_split_off_energy_eV": 0.77, "valence_spin_splitting_meV": 0, "valence_spin_splitting_coefficient_α_eV_Å": "under 0.05", "conduction_spin_splitting_meV": 0, "conduction_spin_splitting_coefficient_α_eV_Å": 0.24}, "ground_state": {"method": "r²SCAN+rVV10", "program": "dft", "energy_above_hull_meV_per_atom": 0, "magnetic_order": "none"}, "notes_on_the_results": {"notes": ["Without the coupling, the valence edge at Γ has three levels within 58 meV. With it, the second pair of levels there lies 45 meV lower than the first, and the third 789 meV lower. That fits one threefold level which the crystal field has split, with a split-off energy of 765 meV, though the levels' orbitals weren't examined.", "Without the coupling, the conduction edge isn't a threefold level that lies clear of the other bands, so it gets no split-off energy.", "Spins at the valence edge: the band's two branches lie within 1 meV of each other. Near Γ they have no splitting that is linear in k, or one with a coefficient under 0.05 eV Å.", "Spins at the conduction edge: the band's two branches lie within 1 meV of each other. Near Γ they part by 2αk, with a linear coefficient α of 0.24 eV Å across [0 0 1] and next to nothing along it. The spins turn the opposite way to k as k goes round the point, in Dresselhaus's pattern. Their component along any one axis makes up at most 50% of their squared length, with each direction of k weighted by its splitting squared. Rashba's pattern makes up 0% of the spins' squared length, with the same weights.", "The remaining notes are on the crystal's structure and ground state.", "Learned potentials relaxed some other structures of this formula and put them higher, and DFT didn't calculate them, so one may still be lower."]}, "run_times": {"this_property": ["r²SCAN single point, 2 runs (5 atoms): 5 s (75 k-points) and 7 s (243 k-points) on 4 vCPUs (Intel Xeon).", "r²SCAN single point with band energies, 2 runs (5 atoms, 75 k-points): 9 s (bands at 3 k-points) and 16 s (bands at 54 k-points) on 4 vCPUs (Intel Xeon).", "r²SCAN+SOC single point with band energies (5 atoms, 75 k-points, with a search for the band edges over many further k-points): 25 s on 16 vCPUs (Intel Xeon).", "Together these used 9.1 vCPU-minutes."]}}